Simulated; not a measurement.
{"formula": "CsTlCO3", "space_group": "C2/m", "property": "electric field gradients and quadrupole couplings", "method": {"name": "r²SCAN", "program": "dft", "known_error": "In our tests on 74 crystals, 83 quadrupole couplings of various elements lay typically 10% from the measured ones, and within 25% four times in five, though small ones can be far off."}, "notes": ["The gradients are for atoms at rest. Vzz is the tensor's principal value of largest size. A coupling is the size of eQVzz/h, for the isotope's tabulated quadrupole moment Q (Stone, IAEA, INDC(NDS)-0833, 2021). A site's number counts its element's sites in the structure's order.", "Spin–orbit coupling is left out, which can move the gradients at and beside Tl. In our tests it moved some heavy elements' by next to nothing, and Bi's in Bi₂Se₃ by over half.", "We haven't compared a gradient at Tl with measurement, so the known error doesn't cover it.", "The remaining notes are on the crystal's structure and ground state.", "The gap in r²SCAN is typically 20 to 30% too narrow, by our tests."], "caution": "Some of these results are doubtful; see the notes after them.", "values": {"sites": {"Cs": {"Vzz_1e21_V_per_m2": 8.59, "asymmetry": 0.59, "isotope": "133Cs", "quadrupole_coupling_size_MHz": 0.712, "highest_NQR_line_MHz": 0.147}, "Tl": {"Vzz_1e21_V_per_m2": -13.1, "asymmetry": 0.26}, "C": {"Vzz_1e21_V_per_m2": 2.94, "asymmetry": 0.26}, "O1": {"Vzz_1e21_V_per_m2": -12.7, "asymmetry": 0.75, "Vzz_axis": "along b", "isotope": "17O", "quadrupole_coupling_size_MHz": 7.84, "highest_NQR_line_MHz": 2.16}, "O2": {"Vzz_1e21_V_per_m2": 11.4, "asymmetry": 0.81, "Vzz_axis": "towards a neighbouring C", "isotope": "17O", "quadrupole_coupling_size_MHz": 7.05, "highest_NQR_line_MHz": 1.92}}}, "structure": {"cell": {"a": 13.872, "b": 5.341, "c": 8.811, "beta": 127.58}, "sites": [["Cs", "4i", 0.0854, 0, 0.2826], ["Tl", "4i", 0.3343, 0, 0.2261], ["C", "4i", 0.3285, 0, 0.8774], ["O", "4i", 0.2912, 0, 0.7055], ["O", "8j", 0.1524, 0.2914, 0.031]], "relaxed_in": "r²SCAN", "starting_structure": "a calculated one, made by putting other elements into a structure from the Materials Project or the Crystallography Open Database and relaxing it with the learned potential PET-OMat"}, "ground_state": {"method": "r²SCAN", "program": "dft", "energy_above_hull_meV_per_atom": 0, "magnetic_order": "none"}, "notes_on_the_results": {"notes": ["By Löwdin's projections, O1's p orbital along the axis of Vzz holds 1.80 electrons, and the two across it 1.51 each on average; O2's p orbital along the axis of Vzz holds 1.42 electrons, and the two across it 1.71 each on average. These counts move charge from anions to cations, so they compare only between sites with like neighbours, and to about 0.03 electron. In our tests such counts followed large changes of a gradient, but not always those of about 10%.", "Where the asymmetry is near 1, Vzz's sign and axis say little."]}, "run_times": {"this_property": ["r²SCAN single point with electric field gradients (12 atoms, 180 k-points): 26 s on 4 vCPUs (Intel Xeon).", "r²SCAN single point (12 atoms, 180 k-points): 56 s on 4 vCPUs (Intel Xeon).", "Together these used 5.5 vCPU-minutes."]}}